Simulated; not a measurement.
{"formula": "Li4SrIn8", "space_group": "I4/mmm", "property": "relaxed structure and formation energy", "method": {"name": "r²SCAN", "program": "dft", "known_error": "On alloys and other crystals with few anions or none in our tests, it missed measured formation enthalpies by 0.05 eV per atom and volumes by 1.5% on average. Its competing phases and elements may have used any of our builds. Put on one zero, their energies agreed within 0.13 meV per atom in nine of ten, but about one magnetic run in fifty ended in another state."}, "notes": ["A learned potential took the relaxation's first steps, and DFT finished it. No distortion of lower symmetry was looked for, except any that an order of spins or orbitals brings, so the crystal may be unstable against one.", "The hull is built from a list of measured and predicted phases of these elements, in the same method. Most of those were relaxed by a learned potential and then loosely by DFT, which in a few left the potential's cell as it was.", "The states at the Fermi level are averaged over about 0.1 eV.", "A label such as In1 counts that element's sites, in the structure's order.", "The formation energy is relative to bcc Li, fcc Sr (ferromagnetic in r²SCAN, unlike the real metal; the moments lower that metal by about 8 meV per Sr atom) and tetragonal In.", "Our list of phases has no other structure of this formula, so none was compared."], "structure": {"cell": {"a": 9.946, "c": 5.958}, "sites": [["Li", "8f", 0.25, 0.25, 0.25], ["Sr", "2a", 0, 0, 0], ["In", "8i", 0.3441, 0, 0], ["In", "8j", 0.2746, 0.5, 0]], "relaxed_in": "r²SCAN", "before_relaxation": {"source": "a calculated one from the Alexandria database", "space_group": "I4/mmm", "cell": {"a": 10.081, "c": 5.91}, "sites": [["Li", "8f", 0.25, 0.25, 0.25], ["Sr", "2a", 0, 0, 0], ["In", "8i", 0.344, 0, 0], ["In", "8j", 0.2779, 0.5, 0]]}}, "values": {"formation_energy_eV_per_atom": -0.363, "energy_above_hull_meV_per_atom": 34, "cohesive_energy_eV_per_atom": 2.46, "band_gap_eV": 0.0, "states_at_fermi_level_per_eV_per_atom": 0.31, "unenhanced_sommerfeld_coefficient_mJ_per_K2_per_mol_of_atoms": 0.74, "density_g_per_cm3": 5.83, "volume_Å3_per_atom": 22.67, "magnetic_order": "none", "dimensions_of_bonding": 3, "is_polar": false, "nearest_neighbours_Å": {"Li–In": 2.91, "Sr–In": 3.42}, "neighbours": {"Li": "8 In (4 at 2.91 and 4 at 3.05 Å), 2 Li at 2.98 Å and 2 Sr at 3.82 Å [icosahedron]", "Sr": "12 In (4 at 3.42 and 8 at 3.73 Å) and 8 Li at 3.82 Å", "In1": "4 Li at 3.05 Å, 9 In (5 at 3.10 to 3.20 and 4 at 3.70 Å) and 1 Sr at 3.42 Å", "In2": "4 Li at 2.91 Å, 6 In (2 at 3.14, 2 at 3.17 and 2 at 3.20 Å) and 2 Sr at 3.73 Å [distorted icosahedron]"}, "lowest_mixture_of_other_formulas": [{"formula": "Li5In6", "space_group": "P-1", "share_of_atoms": 0.677, "formation_energy_eV_per_atom": -0.364, "structure_is_from": "our own calculations"}, {"formula": "SrIn4", "space_group": "I4/mmm", "share_of_atoms": 0.231, "formation_energy_eV_per_atom": -0.407, "structure_is_from": "the Materials Project"}, {"formula": "SrIn2", "space_group": "P6_3/mmc", "share_of_atoms": 0.092, "formation_energy_eV_per_atom": -0.621, "structure_is_from": "the Materials Project"}], "energy_above_that_mixture_meV_per_atom": 34}, "notes_on_the_results": {"notes": ["The relaxed crystal is itself among the listed phases, one from Alexandria.", "No moments survive from a start with parallel spins."]}, "run_times": {"relaxation_and_ground_state": ["The learned potential PET-MAD, first guess at the structure, which DFT may not use (13 atoms): 13 s on 4 vCPUs (AMD EPYC).", "r²SCAN single point, 4 runs (13 atoms): from 11 s (108 k-points, light settings) to 34 s (32 k-points, spin-polarised) on 4 vCPUs (Intel Xeon), summing to 92 s.", "r²SCAN relaxation (13 atoms, 160 k-points, 5 steps): 8 s on 16 vCPUs (Intel Xeon).", "r²SCAN single point with band energies (13 atoms, 160 k-points, bands at 84 k-points): 16 s on 16 vCPUs (Intel Xeon).", "Together these used 13 vCPU-minutes."]}}